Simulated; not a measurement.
{"formula": "Ge3N4", "space_group": "Fd-3m", "property": "a U for most anions' p and metals' d shells, and the gap", "method": {"name": "ACBN0, starting from the crystal as relaxed in r²SCAN", "program": "Octopus 16.4; Quantum ESPRESSO 7.5", "run_in": "PBEsol+U by ACBN0", "as_run": ["Octopus calculated a U, less its J, for each shell below, from its own orbitals and occupations by ACBN0, self-consistently in PBEsol, without spin or spin–orbit coupling and with no atom moved."], "by_quantity": ["band gap: PBEsol with ACBN0's U's"], "in_general": "ACBN0 gives most anions' p shells and most metals' filled or filling d shells a U, from their Hartree–Fock energy, self-consistently in PBEsol without spin–orbit coupling. Its orbitals aren't orthogonalised, which can change gaps by 1 eV. A magnet starts from its ground state's order, and its orbitals' states aren't searched. On 67 crystals, four magnetic, our tests missed measured gaps by 0.5 eV on average, and by up to 2.4. Octopus calculates the U's and the bands, and Quantum ESPRESSO checks the gap with the same U's. Our own scripts read the gaps from them."}, "notes": ["Octopus calculated a U, less its J, for each shell below, from its own orbitals and occupations by ACBN0, self-consistently in PBEsol, without spin or spin–orbit coupling and with no atom moved.", "The band edges were sought on the k-mesh, and at the ground state's own edges and nearest valleys."], "values": {"band_gap_by_ACBN0_in_eV": 3.25, "mean_U_of_the_most_electronegative_anion's_p_shell_by_ACBN0_in_eV": 5.8}, "structure": {"origin_choice": 2, "cell": {"a": 8.215}, "sites": [["Ge", "8a", 0.125, 0.125, 0.125], ["Ge", "16d", 0.5, 0.5, 0.5], ["N", "32e", 0.2581, 0.2581, 0.2581]], "relaxed_in": "r²SCAN", "starting_structure": "a calculated one from the Materials Project"}, "notes_on_the_results": {"notes": ["Hubbard U: Ge1 3d 20.70, Ge2 3d 20.69 and N 2p 5.80 eV. No other shell gets one. A state counts towards a U by its share on that shell, so the U is smaller, often by half, where the shell's band mixes with another.", "Band gap: those U's give 3.25 eV (Quantum ESPRESSO, which checks it, gives 3.25 eV). It is indirect, and the least direct one is 3.31 eV. In plain PBEsol, on the same structure, the gap is 2.16 eV."]}, "run_times": {"this_calculation": ["Octopus, PBEsol ACBN0 self-consistent DFT+U ground state with a second run without U (14 atoms, 4×4×4 k-mesh, 34×34×34 real-space grid): 21 min on 16 vCPUs (AMD EPYC)."]}}